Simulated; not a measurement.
{"formula": "In3.833Sc2.167WO12", "space_group": "R-3", "property": "random alloy", "of": {"alloy": "(In1-xScx)6WO12", "x": 0.361}, "method": {"name": "r²SCAN on a special quasirandom cell of 114 atoms, at 0 K and without the entropy of mixing; the gap is HSE06's without spin–orbit coupling, self-consistent on one k-point, plus what a dense mesh adds in the end members, and with degenerate band edges averaged", "program": "The DFT code, and icet 4.0 for the arrangement"}, "notes": ["The distances are means over each shared site's 6 nearest atoms."], "caution": "Some of these results are doubtful; see the notes after them.", "structure": {"cell": {"a": 9.421, "c": 8.883}, "sites": [[{"In": 0.639, "Sc": 0.361}, "18f", 0.0335, 0.2496, 0.6432], ["W", "3a", 0, 0, 0], ["O", "18f", 0.0209, 0.1801, 0.8809], ["O", "18f", 0.0208, 0.2181, 0.3946]], "relaxed_in": "r²SCAN", "starting_structure": "one between the relaxed In6WO12 and Sc6WO12, both begun in the structure of In6WO12, which is a measured one from the Crystallography Open Database"}, "values": {"band_gap_eV": 4.35, "band_gap_with_spin_orbit_eV": 4.32, "gap_type": null, "bowing_at_this_x_eV": null, "end_members_gaps_in_this_structure_eV": {"In6WO12": 3.7, "Sc6WO12": 4.68}, "mixing_energy_meV_per_atom": 14.0, "interaction_parameter_eV_per_shared_site": 0.192, "formation_energy_eV_per_atom": -2.512, "density_g_per_cm3": 6.67, "volume_Å3_per_atom": 11.98, "volume_above_vegards_law_percent": 0.2, "mean_nearest_neighbour_distances_Å": {"In–O": 2.19, "Sc–O": 2.15}}, "ground_state": {"method": "r²SCAN", "program": "dft", "energy_above_hull_meV_per_atom": 26}, "notes_on_the_results": {"notes": ["The gap lies 0.3 eV above the line between the end members', and may be too wide by about as much, since so small a cell lacks the larger clusters that would narrow it.", "The valence top has only 33% of its weight at Γ and the conduction bottom has only 44% of its weight at Γ, unlike an end member's, so the gap counts as neither direct nor indirect. It may be narrower in a larger cell.", "The gap with spin–orbit coupling is HSE06's, less the 0.03 eV that the coupling takes from r²SCAN's gap in this cell.", "The bowing has no value, since a band edge is unlike the end members'. Taken as they stand, the gaps would give −0.97 eV.", "That figure is of the gap at Γ, which is 3.72 eV in In6WO12 and 4.84 in Sc6WO12.", "Among measured and predicted phases the hull is of In2O3 (Ia-3), Sc2WO6 (P321) and Sc6WO12 (R-3), and lies 12 meV per atom below the end members in this structure, from which the mixing energy is taken.", "The structure is the supercell's average, in In6WO12's symmetry, and the atoms lie up to 0.15 Å from its sites. A learned potential took the relaxation's first steps, and DFT finished it.", "The formation energy is relative to tetragonal In, hcp Sc (ferromagnetic in r²SCAN, unlike the real metal; the moments lower that metal by about 40 meV per Sc atom), bcc W and O₂ molecules."], "on_the_method": {"known_error": "In our tests on 35 oxides of early transition metals to which it gave over 4 eV, HSE06's gap was always wider than the measured one, mostly an edge of absorption, by 1.0 eV on average."}}, "run_times": {"this_property": ["r²SCAN single point, 3 runs (19 atoms): from 4 s (28 k-points) to 19 s (54 k-points, spin-polarised) on 4 vCPUs, summing to 39 s.", "r²SCAN relaxation (19 atoms, 54 k-points, 4 steps): 9 s on 4 vCPUs (AMD EPYC 9R45).", "r²SCAN single point with band energies, 2 runs (19 atoms, 54 k-points): 7 s (bands at 6 k-points) and 15 s (bands at 62 k-points) on 4 vCPUs.", "r²SCAN+SOC single point with band energies (19 atoms, 28 k-points, bands at 10 k-points): 7 s on 16 vCPUs (AMD EPYC).", "The learned potential PET-MAD, first guess at the structure, which DFT may not use (19 atoms): 12 s on 4 vCPUs (AMD EPYC).", "r²SCAN single point, 5 runs (19 atoms): from 17 s (48 k-points) to 27 s (54 k-points, spin-polarised) on 4 vCPUs (Intel Xeon), summing to 1.7 min.", "r²SCAN relaxation, 3 runs: from 6 s (19 atoms, 54 k-points, 2 steps) to 44 s (114 atoms, 2×2×2 k-mesh, 5 steps) on 16 vCPUs, summing to 58 s.", "r²SCAN relaxation (19 atoms, 3×3×3 k-mesh, 7 steps): 17 s on 4 vCPUs (Intel Xeon).", "r²SCAN single point with band energies, 3 runs: from 9 s (19 atoms, 54 k-points, bands at 70 k-points) to 23 s (114 atoms, 1 k-point, bands at 6 k-points) on 16 vCPUs, summing to 46 s.", "r²SCAN single point with band energies, 4 runs (19 atoms): from 8 s (6 k-points, bands at 4 k-points) to 14 s (54 k-points, bands at 15 k-points) on 4 vCPUs (Intel Xeon), summing to 44 s.", "The learned potential PET-MAD, relaxations of the shaken end members, with the choice of their supercell (114 atoms): 59 s on 4 vCPUs (AMD EPYC).", "HSE06 single point with band energies, 4 runs (19 atoms, bands at 4 k-points): from 17 s (3×3×3 k-mesh) to 60 s (54 k-points) on 16 vCPUs (Intel Xeon), summing to 2.9 min.", "icet and the learned potential PET-MAD, search for a special quasirandom structure, and its relaxation to start DFT from (114 atoms): 1.8 min on 4 vCPUs (AMD EPYC).", "r²SCAN+SOC single point with band energies, 2 runs (19 atoms, 6 k-points, bands at 4 k-points): 23 s each on 4 vCPUs (Intel Xeon).", "r²SCAN+SOC single point with band energies (114 atoms, 1 k-point, bands at 1 k-point): 73 s on 16 vCPUs (Intel Xeon).", "HSE06 single point with unfolded bands (114 atoms, 1 k-point, bands at 4 k-points): 45 min on 16 vCPUs (Intel Xeon).", "Together these used 14 vCPU-hours.", "Of these, the runs added for a random alloy's supercell (methods run: r²SCAN, a learned potential, HSE06, r²SCAN+SOC) used 14 vCPU-hours.", "A calculation may also rest on runs that weren't added for it.", "Its runs, timed or not, include those on its pure end members."]}}